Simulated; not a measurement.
{"material": "Li7Sn2", "space_group": "Cmmm (65)", "method": "Plane-wave PAW DFT in our DFT code, on a perfect, fully ordered crystal, which may really be disordered, or stable only at another pressure or temperature. The main method, r²SCAN, relaxed it at 0 K within its space group, and searched its primitive cell for a lower electronic or magnetic state. Its Fermi surface is in r²SCAN, PBEsol, LAK (the meta-GGA of Lebeda, Aschebrock and Kümmel), HSE06 and r²SCAN with spin–orbit coupling, all from that structure and any moments, with no further search. Spin–orbit coupling is left out unless it's named. The interpolated bands were cut into sheets at a row of energies, for a thermal mean at 295 K, and Chambers's formula was summed over the electrons' semiclassical orbits on them, without magnetic breakdown. Except in any section on phonons, the scattering isn't calculated. Every state is assumed to have either the same mean free path λ or the same relaxation time, whose size then cancels from the weak-field Hall coefficient.", "definitions": "The Hall tensor R is that of E = (R B) × J, and is negative for electrons. Its mean is a third of its trace. The Hall density is 1/|eR|, from that mean, and counts the carriers only for a single round pocket. ρλ is the resistivity times an equal path, and its mean is that of the mean conductivity. The Hall mobility is the size of the mean R over the mean resistivity, so in an anisotropic metal it mixes directions. It's left out where the anisotropy is extreme, or puts it above the mobility for every choice of axes. The ballistic conductance is per area of the named plane. x lies along a, y in the plane of a and b, and z at right angles to both.", "tests": "Our tests, as shares of a Hall tensor's largest component (or of 0.5e-10 m³/C, if that is more), for assumed scattering: in the main method, finer meshes and sheets moved about 4,000 metals' tensors at 0 K by a median 0.3%, about one in 100 by over 10%, and the worst by 56%. Our own sum over the triangles stands in for the orbits where the usual sheets failed, where ρλ differs over tenfold between directions, or where the tensors at 0 and 295 K lie very far apart. In PBEsol, VASP with BoltzTraP2 repeated 131 cells of up to 8 atoms within a median 2.5% for equal paths and 5% for equal times, though a tenth were over about 20% off, and the worst 73%. The finer settings moved the mean transverse magnetoresistance at 100 T nm by a median 0.3% of itself and up to 20%, where it's over 0.001%. HSE06's k-mesh is twice as coarse as the others', and neither it nor the phonons' meshes were tested.", "lab_check": "Our Hall coefficients missed their lab check, which was fixed beforehand for equal paths. In 15 nonmagnetic compounds at room temperature, two of them silicides and none an aluminide, the main method's differed from the measured ones by a median 59%, with one sign wrong, and 5 of 14 elements' signs were wrong too. For equal times the compounds' differed by 57%, with no sign wrong. With the phonons' own scattering they differed by 39%, with no sign wrong, in the 14 that gave a value. Most of the measurements are of films or were read off figures, and three doubtful ones were left out. Other studies of three of our worst misses, which we looked for only afterwards, differ from those used by up to tenfold and lie nearer to ours, so these figures may overstate our errors up to twofold.", "series": ["The Li–Sn system: Hall coefficients"], "doubts": ["Some of these results are doubtful; see the notes after them."], "with_the_phonons'_scattering": "Its phonons weren't calculated, so its stability is unchecked too.", "Hall_coefficient_at_295_K_for_assumed_scattering_1e-10_m3_C": {"r²SCAN": {"equal_mean_free_paths": {"field along a": -7.55, "field along b": -7.61, "field along c": -18.3, "mean": -11.1}, "equal_relaxation_times": {"field along a": -5.31, "field along b": 0.095, "field along c": -19.4, "mean": -8.21}}, "PBEsol": {"equal_mean_free_paths": {"field along a": 3.61, "field along b": -2.92, "field along c": -8.26, "mean": -2.52}, "equal_relaxation_times": {"field along a": -1.72, "field along b": -0.648, "field along c": -14.1, "mean": -5.47}}, "LAK": {"equal_mean_free_paths": {"field along a": 0.223, "field along b": -4.23, "field along c": -8.07, "mean": -4.02}, "equal_relaxation_times": {"field along a": -2.78, "field along b": -0.239, "field along c": -12.2, "mean": -5.09}}, "HSE06": {"equal_mean_free_paths": {"field along a": -13.0, "field along b": -10.5, "field along c": -16.5, "mean": -13.3}, "equal_relaxation_times": {"field along a": -6.25, "field along b": 1.34, "field along c": -15.7, "mean": -6.88}}, "r²SCAN with spin–orbit coupling": {"equal_mean_free_paths": {"field along a": -5.78, "field along b": -6.83, "field along c": -17.0, "mean": -9.86}, "equal_relaxation_times": {"field along a": -4.83, "field along b": 0.086, "field along c": -18.9, "mean": -7.89}}}, "its_mean_for_equal_paths": {"sign": "All 5 methods with a value have it negative, though they share that assumption.", "range_across_methods_1e-10_m3_C": 10.8, "as_percent_of_their_mean_size": 130.0}, "from_that_mean": {"r²SCAN": {"sign": "as of electrons", "Hall_density_1e22_per_cm3": 0.56, "Hall_density_per_atom": 0.0992, "Hall_mobility_for_each_nm_of_path_cm2_V_s": 2.25}, "PBEsol": {"sign": "as of electrons", "Hall_density_1e22_per_cm3": 2.47, "Hall_density_per_atom": 0.438, "Hall_mobility_for_each_nm_of_path_cm2_V_s": 0.568}, "LAK": {"sign": "as of electrons", "Hall_density_1e22_per_cm3": 1.55, "Hall_density_per_atom": 0.275, "Hall_mobility_for_each_nm_of_path_cm2_V_s": 0.87}, "HSE06": {"sign": "as of electrons", "Hall_density_1e22_per_cm3": 0.468, "Hall_density_per_atom": 0.083, "Hall_mobility_for_each_nm_of_path_cm2_V_s": 2.52}, "r²SCAN with spin–orbit coupling": {"sign": "as of electrons", "Hall_density_1e22_per_cm3": 0.633, "Hall_density_per_atom": 0.112, "Hall_mobility_for_each_nm_of_path_cm2_V_s": 2.02}}, "by_band_in_r²SCAN_for_equal_paths": {"about": "The bands near the Fermi level, upwards in energy, but for those with next to no part. Two that a screw axis sticks together on a face of the zone count as one.", "bands": [{"percent_of_the_conductivity": 0.1, "part_of_the_mean_Hall_coefficient_1e-10_m3_C": 0.173}, {"percent_of_the_conductivity": 0.3, "part_of_the_mean_Hall_coefficient_1e-10_m3_C": 0.865}, {"percent_of_the_conductivity": 1.6, "part_of_the_mean_Hall_coefficient_1e-10_m3_C": 2.02}, {"percent_of_the_conductivity": 42.1, "part_of_the_mean_Hall_coefficient_1e-10_m3_C": -0.753}, {"percent_of_the_conductivity": 55.8, "part_of_the_mean_Hall_coefficient_1e-10_m3_C": -13.4}]}, "magnetoresistance": {"about": "The rise of the resistivity in a field, in % and to no finer than 0.001, for equal paths. It depends only on the field times the path. A mean is over fields and currents along x, y and z. These values have no lab check.", "transverse_mean": {"r²SCAN": {"100 T nm": 1.7, "1000 T nm": 55.0}, "PBEsol": {"100 T nm": 2.3, "1000 T nm": 61.0}, "LAK": {"100 T nm": 2.1, "1000 T nm": 58.0}, "HSE06": {"100 T nm": 1.5, "1000 T nm": 54.0}, "r²SCAN with spin–orbit coupling": {"100 T nm": 1.7, "1000 T nm": 55.0}}, "longitudinal_mean": {"r²SCAN": {"100 T nm": 0.57, "1000 T nm": 19.0}, "PBEsol": {"100 T nm": 0.77, "1000 T nm": 18.0}, "LAK": {"100 T nm": 0.66, "1000 T nm": 19.0}, "HSE06": {"100 T nm": 0.56, "1000 T nm": 22.0}, "r²SCAN with spin–orbit coupling": {"100 T nm": 0.52, "1000 T nm": 18.0}}, "in_r²SCAN_at_100_T_nm": {"field along x": {"current along x": 0.22, "current along y": 2.6, "current along z": 0.41}, "field along y": {"current along x": 1.9, "current along y": 1.3, "current along z": 0.74}, "field along z": {"current along x": 1.6, "current along y": 3.2, "current along z": 0.18}}}, "Fermi_surface": {"r²SCAN": {"rho_lambda_1e-16_ohm_m2": {"along a": 54.6, "along b": 133.0, "along c": 28.7, "mean": 49.5}, "mean_speed_1e5_m_s": 6.17, "ballistic_conductance_1e15_S_m2": {"(001)": 0.205, "(100)": 0.139, "(010)": 0.0712, "(110)": 0.122, "(101)": 0.201, "(011)": 0.2, "(111)": 0.195}}, "PBEsol": {"rho_lambda_1e-16_ohm_m2": {"along a": 49.3, "along b": 104.0, "along c": 26.6, "mean": 44.4}, "mean_speed_1e5_m_s": 5.67, "ballistic_conductance_1e15_S_m2": {"(001)": 0.223, "(100)": 0.153, "(010)": 0.0876, "(110)": 0.137, "(101)": 0.22, "(011)": 0.218, "(111)": 0.214}}, "LAK": {"rho_lambda_1e-16_ohm_m2": {"along a": 51.9, "along b": 115.0, "along c": 27.1, "mean": 46.3}, "mean_speed_1e5_m_s": 6.3, "ballistic_conductance_1e15_S_m2": {"(001)": 0.218, "(100)": 0.147, "(010)": 0.081, "(110)": 0.131, "(101)": 0.214, "(011)": 0.213, "(111)": 0.207}}, "HSE06": {"rho_lambda_1e-16_ohm_m2": {"along a": 58.7, "along b": 165.0, "along c": 29.8, "mean": 52.9}, "mean_speed_1e5_m_s": 6.77, "ballistic_conductance_1e15_S_m2": {"(001)": 0.197, "(100)": 0.131, "(010)": 0.0616, "(110)": 0.113, "(101)": 0.192, "(011)": 0.191, "(111)": 0.185}}, "r²SCAN with spin–orbit coupling": {"rho_lambda_1e-16_ohm_m2": {"along a": 54.2, "along b": 130.0, "along c": 28.4, "mean": 48.9}, "mean_speed_1e5_m_s": 6.02, "ballistic_conductance_1e15_S_m2": {"(001)": 0.207, "(100)": 0.14, "(010)": 0.0737, "(110)": 0.123, "(101)": 0.203, "(011)": 0.202, "(111)": 0.197}}}, "at_0_K": {"Hall_coefficient_1e-10_m3_C": {"r²SCAN": {"equal_mean_free_paths": {"field along a": -11.0, "field along b": -9.03, "field along c": -20.5, "mean": -13.5}, "equal_relaxation_times": {"field along a": -6.04, "field along b": -0.423, "field along c": -20.2, "mean": -8.88}}, "PBEsol": {"equal_mean_free_paths": {"field along a": 2.15, "field along b": -4.0, "field along c": -5.6, "mean": -2.49}, "equal_relaxation_times": {"field along a": -2.48, "field along b": -1.2, "field along c": -15.5, "mean": -6.38}}, "LAK": {"equal_mean_free_paths": {"field along a": -2.55, "field along b": -5.67, "field along c": -12.7, "mean": -6.97}, "equal_relaxation_times": {"field along a": -3.54, "field along b": -0.708, "field along c": -13.7, "mean": -5.98}}, "HSE06": {"equal_mean_free_paths": {"field along a": -14.1, "field along b": -12.5, "field along c": -18.2, "mean": -14.9}, "equal_relaxation_times": {"field along a": -6.38, "field along b": 1.02, "field along c": -13.8, "mean": -6.37}}, "r²SCAN with spin–orbit coupling": {"equal_mean_free_paths": {"field along a": -7.28, "field along b": -8.22, "field along c": -17.6, "mean": -11.0}, "equal_relaxation_times": {"field along a": -5.45, "field along b": -0.492, "field along c": -19.9, "mean": -8.62}}}, "largest_change_of_a_component_with_finer_meshes_and_sheets_in_r²SCAN": {"equal_mean_free_paths": {"1e-10_m3_C": 0.057, "percent_of_the_largest_component": 0.3}, "equal_relaxation_times": {"1e-10_m3_C": 0.061, "percent_of_the_largest_component": 0.3}}}, "copper_calculated_likewise": {"Hall_coefficient_at_295_K_1e-10_m3_C": {"with_the_phonons'_scattering": {"r²SCAN": -0.399, "PBEsol": -0.389, "RPBE": -0.477}, "equal_mean_free_paths": {"r²SCAN": -0.357, "PBEsol": -0.358, "LAK": -0.35, "HSE06": -0.375}, "equal_relaxation_times": {"r²SCAN": -0.452, "PBEsol": -0.453, "LAK": -0.444, "HSE06": -0.472}}, "transverse_magnetoresistance_at_100_T_nm_percent": {"r²SCAN": 0.027, "PBEsol": 0.027, "LAK": 0.027, "HSE06": 0.028}}, "structure_in_r²SCAN": {"conventional_cell": {"lengths_A": [9.7728, 13.8365, 4.7195], "angles_deg": [90.0, 90.0, 90.0]}, "primitive_vectors_A": [[4.8864, -6.9182, 0.0], [4.8864, 6.9182, 0.0], [0.0, 0.0, 4.7195]], "fractional_sites": [["Li", 0.0, 0.0, 0.0], ["Li", 0.5, 0.5, 0.5], ["Li", 0.3438, 0.3438, 0.0], ["Li", 0.6562, 0.6562, 0.0], ["Li", 0.8261, 0.1739, 0.5], ["Li", 0.1739, 0.8261, 0.5], ["Li", 0.0278, 0.3441, 0.0], ["Li", 0.9722, 0.6559, 0.0], ["Li", 0.6559, 0.9722, 0.0], ["Li", 0.3441, 0.0278, 0.0], ["Li", 0.8178, 0.4976, 0.5], ["Li", 0.1822, 0.5024, 0.5], ["Li", 0.5024, 0.1822, 0.5], ["Li", 0.4976, 0.8178, 0.5], ["Sn", 0.1615, 0.1615, 0.5], ["Sn", 0.8385, 0.8385, 0.5], ["Sn", 0.6815, 0.3185, 0.0], ["Sn", 0.3185, 0.6815, 0.0]]}, "notes_on_the_results": {"doubts": ["For a field along at least one axis, the Hall coefficient's sign depends on the scattering.", "In r²SCAN its ρλ differs 4.6-fold between directions, so a polycrystal's Hall coefficient can lie far from this mean."]}, "run_times": ["r²SCAN relaxation of the crystal, with a search for lower electronic states, in our DFT code (18 atoms): 465 s on 32 vCPUs (Intel Xeon).", "r²SCAN Fermi sheets at 295 K, with their orbits in a magnetic field, in our DFT code (18 atoms): 131 s on 16 vCPUs (AMD EPYC).", "r²SCAN Fermi sheets at 0 K, with their orbits in a magnetic field, in our DFT code, 2 runs (18 atoms): 32 to 38 s each on 16 vCPUs (AMD EPYC, Intel Xeon).", "PBEsol Fermi sheets at 295 K, with their orbits in a magnetic field, in our DFT code (18 atoms): 317 s on 16 vCPUs (Intel Xeon).", "PBEsol Fermi sheets at 0 K, with their orbits in a magnetic field, in our DFT code (18 atoms): 13 s on 16 vCPUs (AMD EPYC).", "LAK Fermi sheets at 295 K, with their orbits in a magnetic field, in our DFT code (18 atoms): 349 s on 16 vCPUs (Intel Xeon).", "LAK Fermi sheets at 0 K, with their orbits in a magnetic field, in our DFT code (18 atoms): 44 s on 16 vCPUs (Intel Xeon).", "HSE06 Fermi sheets at 295 K, with their orbits in a magnetic field, in our DFT code (18 atoms): 138 s on 16 vCPUs (Intel Xeon).", "HSE06 Fermi sheets at 0 K, with their orbits in a magnetic field, in our DFT code (18 atoms): 136 s on 16 vCPUs (Intel Xeon).", "r²SCAN with spin–orbit coupling Fermi sheets at 295 K, with their orbits in a magnetic field, in our DFT code (18 atoms): 164 s on 16 vCPUs (Intel Xeon).", "r²SCAN with spin–orbit coupling Fermi sheets at 0 K, with their orbits in a magnetic field, in our DFT code (18 atoms): 181 s on 16 vCPUs (Intel Xeon)."]}